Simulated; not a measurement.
{"material": "amorphous Hf₄₉Ta₂₃Mg₁₇Al₁₁ oxide", "nominal_atomic_percent": {"Al": 3.81, "Hf": 16.96, "Mg": 5.88, "O": 65.4, "Ta": 7.96}, "how_its_cells_were_made": "The learned potential PET-MAD-S 1.6 cooled 6 melts of about 101 atoms (starting temperature 4400 K) at 96 to 97 K/ps, with its pressure corrected to DFT's, to 45% of their starting temperature, and then to 300 K in a few ps. VASP, in r²SCAN+rVV10 without spin, then relaxed each glass's atoms and volume at 0 K. Springs kept the hot anions from pairing. So fast a quench leaves more disorder than a real glass has, and the composition may really crystallise or unmix.", "cell": "Number 6 of 6. One cell's values scatter about the glass's.", "atoms_in_the_cell": {"Al": 4, "Hf": 17, "Mg": 6, "O": 66, "Ta": 8}, "structure": {"method": "A learned potential's quench, last relaxed in r²SCAN+rVV10 by our DFT code.", "cubic_cell_side_angstrom": 10.669, "positions_angstrom": {"Al": [[8.34, 10.43, 9.86], [6.25, 10.3, 1.22], [0.06, 1.98, 9.66], [10.32, 7.67, 5.52]], "Hf": [[7.43, 2.46, 0.89], [9.94, 0.5, 1.64], [7.69, 5.72, 5.66], [1.06, 0.55, 4.8], [0.61, 8.16, 10.43], [10.02, 5.25, 0.15], [5.31, 6.51, 7.98], [2.92, 1.23, 7.56], [1.82, 2.78, 1.35], [2.27, 4.61, 9.25], [4.84, 4.62, 0.41], [7.38, 7.54, 0.01], [10.21, 4.72, 7.34], [2.22, 3.96, 5.92], [2.78, 8.27, 6.98], [0.11, 10.06, 7.84], [7.12, 5.47, 2.59]], "Mg": [[9.91, 3.45, 3.65], [5.76, 1.12, 8.7], [5.99, 2.95, 6.42], [4.25, 6.62, 4.68], [7.3, 4.32, 8.73], [7.77, 0.96, 3.86]], "O": [[8.41, 4.44, 1.14], [0.52, 6.84, 3.91], [4.94, 3.34, 4.8], [1.29, 7.54, 6.18], [9.48, 6.31, 6.49], [5.9, 3.68, 2.17], [6.68, 0.75, 10.42], [3.86, 6.52, 6.6], [5.88, 6.16, 1.09], [8.37, 4.73, 3.99], [0.66, 3.6, 10.31], [0.99, 6.95, 1.57], [0.87, 1.27, 0.57], [9.19, 4.89, 9.11], [6.28, 3.51, 10.26], [2.02, 10.22, 6.57], [7.5, 1.9, 5.45], [3.83, 0.25, 9.24], [9.13, 1.53, 10.54], [4.12, 8.71, 5.16], [4.75, 0.57, 4.21], [9.43, 7.16, 10.67], [8.1, 9.89, 0.99], [0.22, 9.33, 1.63], [2.37, 10.11, 3.38], [7.2, 2.39, 8.06], [1.39, 8.63, 8.58], [6.07, 9.18, 2.84], [3.25, 2.4, 2.68], [2.57, 3.18, 7.86], [6.16, 10.23, 7.57], [0.34, 3.88, 5.42], [7.9, 7.3, 2.12], [6.79, 6.21, 9.35], [0.32, 9.23, 4.5], [4.37, 10.31, 1.42], [10.13, 9.8, 9.81], [3.15, 5.09, 1.62], [4.18, 8.17, 8.71], [3.21, 3.24, 10.62], [2.49, 8.69, 0.38], [1.04, 6.13, 9.87], [1.11, 0.99, 8.62], [6.16, 6.19, 4.23], [2.81, 5.16, 4.39], [1.48, 5.2, 7.42], [6.41, 1.2, 2.32], [0.49, 1.53, 3.14], [2.32, 1.94, 5.59], [6.22, 4.9, 7.02], [7.79, 8.82, 9.1], [8.52, 3.95, 6.5], [10.19, 0.88, 6.04], [8.68, 7.46, 4.59], [9.54, 8.87, 6.74], [0.63, 4.24, 2.31], [4.11, 5.42, 9.35], [5.79, 8.82, 0.14], [8.71, 0.27, 8.06], [8.78, 2.09, 2.48], [6.78, 7.45, 6.81], [10.08, 2.73, 8.1], [9.0, 10.23, 3.3], [3.03, 7.57, 3.1], [4.7, 1.84, 7.25], [7.3, 9.63, 5.14]], "Ta": [[7.89, 8.74, 3.51], [4.24, 9.59, 3.53], [1.86, 5.71, 2.81], [1.23, 8.47, 3.0], [4.94, 2.31, 3.33], [7.53, 9.18, 7.09], [4.0, 9.38, 10.29], [8.68, 1.96, 6.96]]}}, "density": {"method": "The volume that VASP's r²SCAN+rVV10 gave after the learned potential's quench.", "known_error": "It was 4% from the measured density (root mean square) in 45 oxide glasses and dense films.", "g_per_cm3": 7.92}, "thermal_conductivity": {"method": "Calculated by the harmonic theory of Allen and Feldman, in r²SCAN+rVV10 without spin, by our plane-wave PAW DFT code. That relaxed the cell's atoms again at its volume, to 0.003 eV/Å, and found its force constants by perturbation theory, at 500 eV and Γ. They were interpolated to 4×4×4 wavevectors, with the long-ranged forces of the Born charges. A mode's diffusivity sums its couplings to the others by the heat flux, and we gave that sum's delta function a Gaussian's standard deviation of 1.2 meV, which is four spacings of the lower half of the modes. The modes have Bose–Einstein statistics, and the structure is frozen at every temperature. Anharmonicity, the long free paths of sound waves, any electrons' heat and a film's interfaces are left out.", "known_error": "It usually reads low, and it failed its check on films. For about 55 bulk oxide glasses at room temperature, it gave a median 0.8 of the measured value, and 0.65 to 1.1 for eight in ten. About a quarter of those were measured as diffusivities, which we multiplied by our own heat capacities. For 19 oxide and nitride films the median was 0.8 too, but that range was 0.5 to 1.6, and it predicted the changes between one laboratory's films no better than assuming none. In–Zn and In–Ga–Zn oxides read 0.45 to 0.75, and no oxide of Hf or Zr could be checked. Other temperatures are nearly unchecked, and the cold values can be much lower still, as Si₃N₄'s was at 100 K.", "cautions": ["Some of these results are doubtful; see the notes after them."], "at_300_k_w_per_m_k": 0.816, "along_x_y_and_z_at_300_k_w_per_m_k": [0.796, 0.785, 0.867], "by_temperature_w_per_m_k": {"100 K": 0.389, "150 K": 0.543, "200 K": 0.662, "250 K": 0.751, "300 K": 0.816, "400 K": 0.898, "500 K": 0.945, "600 K": 0.973}, "notes_on_the_results": {"cautions": ["In this cell, some interpolated modes away from Γ are imaginary, and are left out."]}}, "dielectric_response": {"method": "Perturbation theory in r²SCAN+rVV10 by our DFT code, on a shifted 2×2×2 mesh, with the ions' part from the harmonic modes at Γ. One soft mode can dominate that part in a cell.", "known_error": "These weren't themselves checked against measurements. In 356 oxide cells both constants were a median 2% above those of a method in VASP, whose static constant erred by about 25% against measured oxides. That one was 1.6 to 1.8 times too high for five of nine films with much La or Zr, and only 0.4 to 0.6 of the four highest measured constants, those of Nb₂O₅, SrTa₂O₆, LaLuO₃ and a bismuth borate.", "electronic_dielectric_constant": 4.09, "static_dielectric_constant": 25.1, "mean_born_charges_e": {"Al": 3.19, "Hf": 4.98, "Mg": 2.25, "O": -2.36, "Ta": 5.62}}, "run_times": ["r²SCAN+rVV10 relaxation, perturbation theory with a field and Allen–Feldman sums in our DFT code (101 atoms): 689 s on 16 vCPUs (AMD EPYC)."]}